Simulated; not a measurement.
{"formula": "La2Pd2O7", "space_group": "Fd-3m", "property": "band gap under pressure", "method": {"name": "r²SCAN, from cells of slightly less and more volume with the shape and atoms relaxed, at 0 K", "program": "dft", "known_error": "In our tests of r²SCAN on nine mostly stiff crystals without moments, the gap's dE/d ln V was on average 1.0 eV from the measured one and its dE/dP 7 meV per GPa, though a soft crystal's error per GPa can be many times that."}, "caution": "The crystal's structure or ground state is in some doubt; see the notes after the results.", "structure": {"origin_choice": 2, "cell": {"a": 10.509}, "sites": [["La", "16c", 0, 0, 0], ["Pd", "16d", 0.5, 0.5, 0.5], ["O", "8a", 0.125, 0.125, 0.125], ["O", "48f", 0.42, 0.125, 0.125]], "relaxed_in": "r²SCAN", "starting_structure": "a calculated one from the Alexandria database"}, "values": {"gap_slope_with_pressure_meV_per_GPa": 8.2, "gap_slope_with_log_volume_eV": -1.45, "least_direct_gap_slope_with_log_volume_eV": -2.15, "hydrostatic_bulk_modulus_GPa": 178}, "ground_state": {"method": "r²SCAN", "program": "dft", "energy_above_hull_meV_per_atom": 0, "band_gap_eV": 0.8, "magnetic_order": "none"}, "notes_on_the_results": {"notes": ["With 2% less and more volume (steps of 0.02 in ln V), and the shape and atoms relaxed, the pressure changes by +3.72 and −3.39 GPa, which is a bulk modulus of 178 GPa.", "The r²SCAN gap changes by +29 meV when squeezed and by −29 meV when stretched, so dE/d ln V is −1.45 eV and dE/dP is 8.2 meV per GPa.", "The least direct gap changes by +44 meV when squeezed and by −42 meV when stretched, so its dE/d ln V is −2.15 eV and its dE/dP is 12.1 meV per GPa.", "The remaining notes are on the crystal's structure and ground state.", "In our tests on compounds of Rh, Ir, Pd, Pt or Au with oxygen or a halogen, so narrow a gap in r²SCAN was typically 45 to 65% narrower than HSE06's, which may itself be too wide."]}, "run_times": {"this_property": ["r²SCAN relaxation in a fixed cell, 3 runs (22 atoms, 5×5×5 k-mesh): from 6 s (1 step) to 11 s (3 steps) on 16 vCPUs (AMD EPYC), summing to 24 s.", "r²SCAN single point with band energies, 3 runs (22 atoms, 5×5×5 k-mesh, bands at 10 k-points): 18 to 19 s each on 4 vCPUs (AMD EPYC), summing to 55 s.", "Together these used 10 vCPU-minutes."]}}